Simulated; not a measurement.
{"formula": "TiIrSe4", "space_group": "C2/m", "property": "orbital make-up of the electronic states", "method": {"name": "r²SCAN+rVV10, with Löwdin's projections of the states", "program": "our DFT code", "known_error": "In our tests on 61 crystals, our DFT code and VASP agreed within 0.05 eV on a centre and 1 point on a share nine times in ten, but another choice of orbitals often changes a share by 10 to 60% of itself, and typically moves a centre by 0.1 eV, or by 0.3 for an early metal's d and 0.7 for a metal's p."}, "notes": ["Our DFT code projects the states on free atoms' orbitals, made orthogonal by Löwdin's method, and our own script averages over energy, so counts and shares are approximate.", "A shell's centre is the mean energy of the middle 80% of its filled states, over all its element's atoms, and its marks are the means around their 10% and 90% points. Its count includes its share of the bonds, so a formally empty shell has one too.", "Energies are from the Fermi level, and states are counted down to −12 eV, or −17 for Ti 3d and Se 4p. A shell may have gaps between its marks, so its centre is a mean and needn't be a level. Weight in a distant band can pull a mark far out, and the centre too.", "Densities of states are of both spins, and are converged to about 5%, except beside narrow peaks and in dips. Those at the Fermi level are averaged over about 0.1 eV, so beside a steep edge they take in its tail.", "The rest of the states lies in shells that aren't named, such as most elements' outer s, or in no orbital, as between the atoms. Most metals' empty p shells aren't projected on, so their neighbours' counts and shares take in part of that weight.", "These states are calculated without spin–orbit coupling, which would split Ir 5d and Se 4p."], "values": {"filled_shells": {"Ti 3d": {"electrons_per_atom": 2.7, "centre_eV": -2.88, "lower_mark_eV": null, "upper_mark_eV": -1.0}, "Ir 5d": {"electrons_per_atom": 7.6, "centre_eV": -3.12, "lower_mark_eV": -5.3, "upper_mark_eV": -0.8}, "Se 4p": {"electrons_per_atom": 4.3, "centre_eV": -3.3, "lower_mark_eV": -5.6, "upper_mark_eV": -0.9}}, "states_at_the_fermi_level_per_eV_per_atom": 0.47, "mean_states_per_eV_per_atom_in_ranges_from_the_fermi_level": {"−1.5 to 0 eV": 0.64, "−0.3 to 0 eV": 0.51, "0 to 0.3 eV": 0.4, "0 to 1.5 eV": 0.56}, "shares_at_the_fermi_level_percent": {"Se 4p": 64, "Ir 5d": 28, "Ti 3d": 5, "the rest": 2}, "states_at_the_fermi_level_per_eV_per_atom_of_its_element": {"Ti 3d": 0.15, "Ir 5d": 0.79, "Se 4p": 0.45}}, "structure": {"cell": {"a": 13.328, "b": 3.6, "c": 5.78, "beta": 113.37}, "sites": [["Ti", "2a", 0, 0, 0], ["Ir", "2d", 0, 0.5, 0.5], ["Se", "4i", 0.1236, 0, 0.4638], ["Se", "4i", 0.373, 0, 0.0415]], "relaxed_in": "r²SCAN+rVV10", "starting_structure": "a calculated one from the Alexandria database"}, "ground_state": {"method": "r²SCAN+rVV10", "program": "our DFT code", "energy_above_hull_meV_per_atom": 85, "magnetic_order": "none"}, "notes_on_the_results": {"notes": ["Part of Ti 3d lies far down, among the s bands, which pull its lower mark down to −7.5 eV, so that isn't given as a value.", "Within 1.5 eV of the Fermi level the density of states, per eV and atom and averaged over about 0.1 eV, is highest (1.24) at the upper end of that range. Within 1.5 eV of the Fermi level it is lowest (0.093) at +0.55 eV."]}, "run_times": {"this_property": ["Our DFT code, r²SCAN+rVV10 single point with density of states (6 atoms, 700 k-points, 4,693-point k-mesh for the density of states): 32 s on 16 vCPUs (AMD EPYC)."]}}